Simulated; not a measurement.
{"formula": "Na4ScU3N8", "space_group": "R-3m", "property": "orbital make-up of the electronic states", "method": {"name": "r²SCAN, with Löwdin's projections of the states", "program": "our DFT code", "known_error": "In our tests on 61 crystals, our DFT code and VASP agreed within 0.05 eV on a centre and 1 point on a share nine times in ten, but another choice of orbitals often changes a share by 10 to 60% of itself, and typically moves a centre by 0.1 eV, or by 0.3 for an early metal's d and 0.7 for a metal's p."}, "notes": ["Our DFT code projects the states on free atoms' orbitals, made orthogonal by Löwdin's method, and our own script averages over energy, so counts and shares are approximate.", "A shell's centre is the mean energy of the middle 80% of its filled states, over all its element's atoms, and its marks are the means around their 10% and 90% points. Its count includes its share of the bonds, so a formally empty shell has one too.", "What a shell has below the lowest energy that is counted, as in the 2s bands of N, O and F, is left out, so its count can be short.", "Energies are from the valence-band top, and states are counted down to −12 eV. A shell may have gaps between its marks, so its centre is a mean and needn't be a level. Weight in a distant band can pull a mark far out, and the centre too.", "In reality the 5f states of U are much changed by spin–orbit coupling and by correlation, which are left out, so their figures are only a rough guide.", "The shares of the highest filled and the lowest empty state are means over any states that are degenerate with them. Those within 0.3 eV can differ, since a flatter band nearby can outweigh that state.", "The rest of the states lies in shells that aren't named, such as most elements' outer s, or in no orbital, as between the atoms. Most metals' empty p shells aren't projected on, so their neighbours' counts and shares take in part of that weight.", "The d shells of Sc and U are wide enough to take in part of the neighbours' states, so their weight in the filled states can be too high.", "The remaining notes are on the crystal's structure and ground state.", "A partly filled 5f shell has several states in r²SCAN, and a calculation can end in one that is up to 0.1 eV per atom above the lowest, with another gap and another ranking of the magnetic orders. In our tests against measurement, r²SCAN bound U₂N₃ too strongly, by 0.12 to 0.15 eV per atom, though it had UN's formation energy right.", "The ground state's moments on uranium are the spins alone, without the orbital moments that spin–orbit coupling brings. The real moments on uranium, and their order, may be quite different, or they may vanish.", "r²SCAN puts the filled 5f levels of uranium too high and the empty ones too low, so the real gap may be much wider than r²SCAN's.", "The ground state's two gaps alone don't show whether spin–orbit coupling has inverted the bands.", "With spin–orbit coupling a gap in r²SCAN is usually too narrow, unless the bands are inverted, so it needn't be nearer the real one than the gap without.", "r²SCAN can choose the wrong magnetic order, or give one to a crystal that really has none."], "caution": "The crystal's structure or ground state is in some doubt; see the notes after the results.", "values": {"filled_shells": {"Sc 3d": {"electrons_per_atom": 1.3, "centre_eV": -2.97, "lower_mark_eV": -4.7, "upper_mark_eV": -1.8}, "U 6d": {"electrons_per_atom": 1.9, "centre_eV": -3.84, "lower_mark_eV": -5.0, "upper_mark_eV": -2.2}, "U 5f": {"electrons_per_atom": 2.6, "centre_eV": -2.29, "lower_mark_eV": -3.8, "upper_mark_eV": -0.5}, "N 2p": {"electrons_per_atom": 3.9, "centre_eV": -3.01, "lower_mark_eV": -4.5, "upper_mark_eV": -1.6}}, "shares_within_0.3_eV_of_the_valence_band_top_percent": {"U 5f": 95, "N 2p": 3, "Sc 3d": 1, "the rest": 2}, "shares_within_0.3_eV_of_the_conduction_band_bottom_percent": {"U 5f": 94, "N 2p": 2, "Sc 3d": 1, "U 6d": 1, "the rest": 2}, "shares_of_the_highest_filled_state_percent": {"U 5f": 95, "N 2p": 3, "the rest": 1}, "shares_of_the_lowest_empty_state_percent": {"U 5f": 91, "Sc 3d": 3, "N 2p": 3, "U 6d": 1, "the rest": 3}, "other_spins_edge_below_the_valence_band_top_eV": 1.06, "other_spins_edge_above_the_conduction_band_bottom_eV": 0.1, "top_and_bottom_have_opposite_spins": false}, "structure": {"cell": {"a": 6.865, "c": 16.791}, "sites": [["Na", "3a", 0, 0, 0], ["Na", "9e", 0.5, 0, 0], ["Sc", "3b", 0, 0, 0.5], ["U", "9d", 0.5, 0, 0.5], ["N", "6c", 0, 0, 0.2297], ["N", "18h", 0.1603, 0.8397, 0.1055]], "relaxed_in": "r²SCAN", "starting_structure": "a calculated one from the Alexandria database"}, "ground_state": {"method": "r²SCAN", "program": "our DFT code", "energy_above_hull_meV_per_atom": 13, "magnetic_order": "ferromagnetic", "kind_of_order_is_decided_in_this_method": false}, "notes_on_the_results": {"notes": ["The remaining notes are on the crystal's structure and ground state.", "The magnetic order is undecided, since an order that lay near or below parallel spins in rougher runs has no final run on this structure.", "A distortion to a lower symmetry strains the crystal by up to 0.9% and shifts atoms by up to 0.05 Å, which is averaged out in the structure that is given."]}, "run_times": {"this_property": ["Our DFT code, r²SCAN single point with density of states (32 atoms, 75 k-points, 500-point k-mesh for the density of states, spin-polarised): 7.0 min on 16 vCPUs (Intel Xeon)."]}}